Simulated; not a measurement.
{"formula": "MnPt3Ga", "space_group": "C2/c", "property": "plasma frequency and Fermi velocity", "method": {"name": "r²SCAN", "program": "The DFT code and BoltzTraP2 26.3.1", "known_error": "In our tests on 28 metals, its plasma frequencies missed the measured ones by 13% in the median and were mostly too high, most of all in the magnets Fe and FeSn, at 1.7 and 2.6 times the measured."}, "notes": ["BoltzTraP2 interpolated the bands from 2841 irreducible k-points. The sums over the Fermi surface are at 300 K, without spin–orbit coupling, averaged over magnetic domains. The plasma frequency is Drude's, unscreened. All electrons are taken to have one mean free path λ, which isn't calculated. Correlations that make electrons heavier are left out.", "These are the figures of the magnetic order that is given, and can change much with that order.", "The remaining notes are on the crystal's structure and ground state.", "A non-collinear magnetic order, of which none was calculated, may be lower.", "r²SCAN can give a metal moments that are too large, or that the real one lacks, and can choose the wrong order."], "caution": "The crystal's structure or ground state is in some doubt; see the notes after the results.", "structure": {"cell": {"a": 4.52, "b": 14.922, "c": 4.524, "beta": 102.95}, "sites": [["Mn", "4e", 0, 0.1487, 0.25], ["Pt", "4e", 0, 0.5601, 0.25], ["Pt", "4e", 0, 0.7502, 0.25], ["Pt", "4e", 0, 0.941, 0.25], ["Ga", "4e", 0, 0.3539, 0.25]], "relaxed_in": "r²SCAN", "starting_structure": "a calculated one from the Alexandria database"}, "values": {"plasma_frequency_eV": 3.71, "rms_fermi_velocity_1e5_m_per_s": 4.78, "resistivity_times_mean_free_path_1e-16_ohm_m2": 18.1, "lowest_plasma_frequency_eV": 3.4, "highest_plasma_frequency_eV": 4.16, "resistivity_times_mean_free_path_along_best_axis_1e-16_ohm_m2": 14.6, "resistivity_times_mean_free_path_along_worst_axis_1e-16_ohm_m2": 21.6}, "ground_state": {"method": "r²SCAN", "program": "dft", "energy_above_hull_meV_per_atom": 69, "magnetic_order": "antiferromagnetic"}, "notes_on_the_results": {"notes": ["The plasma frequency is 4.16 eV along [10−1], 3.53 along b and 3.40 along [101], with a root mean square of 3.71. On their own k-mesh, these sums have 0.34 states per eV and atom at the Fermi level.", "The resistivity times λ is 14.6 × 10⁻¹⁶ Ω m² at 2° from [10−1], 19.5 along b and 21.6 at 2° from [101], with a harmonic mean of 18.1.", "The remaining notes are on the crystal's structure and ground state.", "In its magnetic order, a distortion strains the crystal by up to 0.5% and shifts atoms by up to 0.01 Å, which is averaged out in the structure that is given."]}, "run_times": {"this_property": ["r²SCAN single point with band energies, 18 runs (20 atoms, 315 k-points, spin-polarised): from 93 s (bands at 190 k-points) to 5.0 min (bands at 336 k-points) on 16 vCPUs (Intel Xeon), summing to 49 min.", "BoltzTraP2, band interpolation and Boltzmann transport, 4 runs (20 atoms, 18 bands): from 3 s (122 irreducible k-points) to 37 s (2,841 irreducible k-points) on 4 vCPUs (AMD EPYC), summing to 52 s.", "Together these used 13 vCPU-hours."]}}